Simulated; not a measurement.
{"formula": "CaFeIn4", "space_group": "Pmma", "property": "electric field gradients and quadrupole couplings", "method": {"name": "r²SCAN", "program": "dft", "known_error": "In our tests on 74 crystals, none a known magnet or with a U, 83 quadrupole couplings lay typically 10% from the measured ones, but small ones can be far off, and in four salts with nearly degenerate d orbitals Fe's Mössbauer splittings were mostly 1.6 to 3 times too large."}, "notes": ["The gradients are for atoms at rest. Vzz is the tensor's principal value of largest size. A coupling is the size of eQVzz/h, for the isotope's tabulated quadrupole moment Q (Stone, IAEA, INDC(NDS)-0833, 2021). A site's number counts its element's sites in the structure's order.", "Spin–orbit coupling is left out, which can move the gradients at and beside In. In our tests it moved some heavy elements' by next to nothing, and Bi's in Bi₂Se₃ by over half.", "The gradients are those of the magnetic state, whose order, uneven filling of the orbitals or slight distortion can give a site a gradient or an asymmetry that the structure's symmetry forbids. Where it makes a site's atoms differ, the largest is given. An NQR line leaves out the hyperfine field of that order, which would split it.", "The remaining notes are on the crystal's structure and ground state.", "r²SCAN puts the magnetic metals Cr, Fe and Co too low in energy beside many of their compounds, so one that has been made can seem unstable, most of all where that element is among its competing phases.", "r²SCAN can give a metal moments that are too large, or that the real one lacks, and can choose the wrong order."], "caution": "Some of these results are doubtful; see the notes after them.", "structure": {"cell": {"a": 8.699, "b": 4.234, "c": 7.56}, "sites": [["Ca", "2e", 0.25, 0, 0.389], ["Fe", "2e", 0.25, 0, 0.8066], ["In", "2a", 0, 0, 0], ["In", "2f", 0.25, 0.5, 0.0652], ["In", "4j", 0.0665, 0.5, 0.6848]], "relaxed_in": "r²SCAN", "starting_structure": "a calculated one from the Alexandria database"}, "values": {"sites": {"Ca": {"Vzz_1e21_V_per_m2": 1.43, "asymmetry": 0.59, "isotope": "43Ca", "quadrupole_coupling_size_MHz": 1.41, "highest_NQR_line_MHz": 0.29}, "Fe": {"Vzz_1e21_V_per_m2": -3.21, "asymmetry": 0.04}, "In1": {"Vzz_1e21_V_per_m2": -19.4, "asymmetry": 0.01, "Vzz_axis": "towards a neighbouring Fe", "isotope": "115In", "quadrupole_coupling_size_MHz": 362, "highest_NQR_line_MHz": 60.4}, "In2": {"Vzz_1e21_V_per_m2": 7.78, "asymmetry": 0.13, "Vzz_axis": "along a", "isotope": "115In", "quadrupole_coupling_size_MHz": 145, "highest_NQR_line_MHz": 24.2}, "In3": {"Vzz_1e21_V_per_m2": 8.38, "asymmetry": 0.47, "Vzz_axis": "at 88° to its shortest bond (to Fe)", "isotope": "115In", "quadrupole_coupling_size_MHz": 156, "highest_NQR_line_MHz": 25.6}}}, "ground_state": {"method": "r²SCAN", "program": "dft", "energy_above_hull_meV_per_atom": 119, "magnetic_order": "antiferromagnetic"}, "notes_on_the_results": {"notes": ["By Löwdin's projections, In1's p orbital along the axis of Vzz holds 0.85 electrons, and the two across it 0.64 each on average; In2's p orbital along the axis of Vzz holds 0.63 electrons, and the two across it 0.77 each on average; In3's p orbital along the axis of Vzz holds 0.67 electrons, and the two across it 0.78 each on average. These counts move charge from anions to cations, so they compare only between sites with like neighbours, and to about 0.03 electron. In our tests such counts followed large changes of a gradient, but not always those of about 10%.", "At Ca and Fe, a coarser mesh of k-points may change the gradient by up to a quarter, or by 0.04 × 10²¹ V/m² where it is small."]}, "run_times": {"this_property": ["r²SCAN single point with electric field gradients, 2 runs (24 atoms, spin-polarised): 58 s (160 k-points) and 1.8 min (336 k-points) on 16 vCPUs (Intel Xeon).", "r²SCAN single point (24 atoms, 160 k-points, spin-polarised): 98 s on 16 vCPUs (Intel Xeon).", "Together these used 71 vCPU-minutes."]}}